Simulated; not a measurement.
{"formula": "Cd3(AsO4)2", "space_group": "P-1", "property": "effective masses", "method": {"name": "r²SCAN without spin–orbit coupling or phonons, as the bare bands' conductivity masses, averaged over each edge's carriers at 300 K", "program": "The DFT code and BoltzTraP2 26.3.1", "known_error": "We have no test on bands as narrow as its holes', whose masses depend strongly on the functional, and whose real carriers often hop as small polarons, while in our tests the electrons' masses of 12 semiconductors were 8% off HSE06's."}, "notes": ["A carrier's mass is the harmonic mean over directions.", "The distance to the next band is the least at one k-point, among the states within 0.1 eV of the edge.", "Coordinates of k are in the reciprocal axes of the conventional cell.", "The remaining notes are on the crystal's structure and ground state.", "The gap of an oxide of Zn, Cd, In or tetravalent Sn in r²SCAN is often half the real one."], "values": {"electron_mass_mₑ": 0.3, "electron_masses_by_direction_mₑ": {"at 4° from [110]": 0.28, "at 17° from [1−1−1]": 0.3, "at 20° from [1−11]": 0.33}, "electron_density_of_states_mass_mₑ": 0.3, "effective_density_of_conduction_states_at_300_K_per_cm3": 4.1e+18, "conduction_bottom_at": "Γ", "distance_to_the_next_conduction_band_eV": 3.7, "hole_mass_mₑ": 3.3, "hole_masses_by_direction_mₑ": {"at 16° from the normal to the ab plane": 2.1, "at 14° from b": 3.1, "at 19° from the normal to the bc plane": 9.0}, "hole_density_of_states_mass_mₑ": 5.5, "effective_density_of_valence_states_at_300_K_per_cm3": 3.2e+20, "valence_top_at": "near k = (0.29, 0.1, 0.5)", "distance_to_the_next_valence_band_eV": 0.13}, "structure": {"cell": {"a": 5.466, "b": 5.384, "c": 6.805, "alpha": 69.42, "beta": 84.1, "gamma": 68.58}, "sites": [["Cd", "1a", 0, 0, 0], ["Cd", "2i", 0.2483, 0.5358, 0.6437], ["As", "2i", 0.3689, 0.1634, 0.2257], ["O", "2i", 0.1799, 0.3803, 0.3557], ["O", "2i", 0.2296, 0.2607, 0.9866], ["O", "2i", 0.3261, 0.8195, 0.7947], ["O", "2i", 0.364, 0.8283, 0.3421]], "relaxed_in": "r²SCAN", "starting_structure": "a calculated one from the Open Quantum Materials Database"}, "ground_state": {"method": "r²SCAN", "program": "dft", "energy_above_hull_meV_per_atom": 10, "magnetic_order": "none"}, "notes_on_the_results": {"notes": ["The remaining notes are on the crystal's structure and ground state.", "The crystal lies 10 meV per atom above another structure of this formula, a measured one (COD 8103650) in space group P2_1/c."]}, "run_times": {"this_property": ["r²SCAN single point with band energies, 5 runs (13 atoms, 60 k-points): from 6 s (bands at 261 k-points) to 22 s (bands at 162 k-points) on 16 vCPUs, summing to 57 s.", "r²SCAN single point with band energies (13 atoms, 60 k-points, bands at 1 k-point): 17 s on 4 vCPUs (Intel Xeon).", "BoltzTraP2, band interpolation and Boltzmann transport (13 atoms, 5 bands, 683 irreducible k-points): 11 s on 4 vCPUs (AMD EPYC).", "Together these used 17 vCPU-minutes."]}}